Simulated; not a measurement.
{"formula": "La(SeO3)F", "space_group": "P-1", "property": "refractive index and optical absorption", "method": {"name": "r²SCAN by independent particles, moved to HSE06's gap, without excitons, local fields, phonons or spin–orbit coupling", "program": "dft", "known_error": "In our tests on 54 crystals with direct gaps over 1.2 eV, it missed the refractive index measured below the gap by 3% on average, while Abbe numbers were about a quarter too high, and absorption near the edge was often only half the measured."}, "notes": ["Local fields, which are strong in a molecule or a molecular ion, would lower the index most along its bonds, and can halve the birefringence. r²SCAN misplaces the f levels of La, so the transitions from or to them are unreliable.", "Coordinates of k are in the reciprocal axes of the conventional cell.", "The remaining notes are on the crystal's structure and ground state.", "The gap in r²SCAN is typically 20 to 30% too narrow, by our tests."], "caution": "The crystal's structure or ground state is in some doubt; see the notes after the results.", "structure": {"cell": {"a": 4.672, "b": 6.799, "c": 7.368, "alpha": 92.66, "beta": 94.56, "gamma": 97.56}, "sites": [["La", "2i", 0.0498, 0.1484, 0.2588], ["Se", "2i", 0.1853, 0.3485, 0.777], ["O", "2i", 0.0375, 0.1845, 0.9262], ["O", "2i", 0.071, 0.5047, 0.2613], ["O", "2i", 0.1242, 0.1807, 0.5913], ["F", "2i", 0.4491, 0.8288, 0.7566]], "relaxed_in": "r²SCAN", "starting_structure": "a guess, made by putting other elements into another crystal's structure, and relaxing or resizing it with learned potentials"}, "values": {"refractive_index_at_long_wavelengths": 1.68, "electronic_permittivity": 2.83, "refractive_index_at_589_nm": 1.71, "refractive_index_at_589_nm_by_polarisation": {"at 20° from a": 1.6, "at 9° from c": 1.73, "at 11° from b": 1.78}, "birefringence_at_long_wavelengths": 0.16, "birefringence_at_589_nm": 0.172, "abbe_number": 43, "onset_of_direct_absorption_at_1_per_μm_eV": 5.88, "onset_above_band_gap_eV": 0.01, "onset_of_direct_absorption_at_10_per_μm_eV": 6.23, "direct_absorption_at_589_nm_per_μm": 0, "efficiency_of_an_ideal_solar_cell_0.5_μm_thick_by_direct_absorption_percent": 0.0}, "ground_state": {"method": "r²SCAN", "program": "dft", "energy_above_hull_meV_per_atom": 57, "magnetic_order": "none"}, "notes_on_the_results": {"notes": ["Every transition is moved up by 1.08 eV, which makes the least direct gap 5.88 eV, as in HSE06. That is also its band gap, to within 0.02 eV.", "The transition across r²SCAN's least direct gap, at a point near k = (−0.49, 0.09, 0.37), is weak: its Kane energy 2|p|²/m is 0.61 eV, as a mean over polarisations. The first transition at that point whose mean Kane energy is 1 eV or more lies 1.71 eV higher.", "Some polarisation reaches 1 per μm at 5.88 eV, and at 6.15 eV all of them do, a spread of 0.28 eV. The first polarisation lies at 26° from c and the last at 32° from b, 88° apart.", "Up to 13 eV, the mean ε₂, smoothed by 0.1 eV, has peaks of 2.9 at 7.6 eV, 2.7 at 8.4 eV, 3.2 at 9.7 eV and 3.6 at 11.1 eV.", "The onsets share the error of HSE06's gap. In our tests on crystals other than halides to which it gave 4 to 6 eV, HSE06 missed 14 measured band gaps by 0.4 eV on average, nearly always too narrow, and 28 edges of absorption by as much, either way.", "The remaining notes are on the crystal's structure and ground state.", "Another structure of this formula, one from the Materials Project in space group P2_1/c, lies 53 meV per atom below the crystal."]}, "run_times": {"this_property": ["HSE06 single point with band energies (12 atoms, 24 k-points, bands at 7 k-points): 13 s on 16 vCPUs (AMD EPYC).", "r²SCAN single point with independent-particle optics (12 atoms, 72 k-points, 122 bands, k·p interpolation between the k-points): 63 s on 4 vCPUs (AMD EPYC).", "r²SCAN single point with independent-particle optics (12 atoms, 72 k-points, 1 k-point for the optics, 51 empty bands): 27 s on 4 vCPUs (AMD EPYC).", "Together these used 9.5 vCPU-minutes."]}}